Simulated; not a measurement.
{"material": "amorphous Sb₄₂Se₃₅Te₂₃", "family": "infrared chalcogenide glasses", "design": {"base": "Sb", "second": "Se", "second_percent": 35, "third": "Te", "third_percent": 23, "fourth": null, "fourth_percent": 0}, "nominal_atomic_percent": {"Sb": 42.0, "Se": 35.0, "Te": 23.0}, "method": "One cell of this glass, which learned potentials quenched from the melt and DFT then relaxed. One cell's values scatter about the glass's. The melts were cooled under a load, which was chosen to bring six trial glasses near their measured densities. So fast a quench leaves more disorder than a real glass has, and the composition may really crystallise or unmix. VASP then calculated the cells in r²SCAN+rVV10 at one k-point, without spin. A cell counts as relaxed if no force is over 0.15 eV/Å. A learned potential proposes how the ions follow a strain or a field, and directions in which it slides are pinned. That can leave one cell's modulus a fifth too high. The moduli are Voigt's averages, an upper bound. Neighbours are counted within 0.4 Å of the sum of their covalent radii but not across four-membered rings, and their means are over the atoms. The mean bond length averages each kind of bond's median. The formation energy is from the elements' crystals and molecules, whose runs had their own cutoff and k-meshes, with no correction. The electrons' responses are plain r²SCAN's. The spectrum is of independent electrons on a finer mesh, with the empty bands raised by HSE06's shift. Tauc's line is fitted where α is 100,000 to 400,000 per cm. The index is at 1550 nm, from that spectrum alone. The index leaves out the defects' absorption, below the Tauc gap or under 0.25 eV in r²SCAN. A nearly gapless cell's index can be a fifth from the others'.", "check_against_measurements": {"summary": "Against measurements on chalcogenide films and glasses, this method's mean error, and its root-mean-square error in a change, were: density 3% low and 4% (32 cases, and 1 with no value); Young's modulus 14% low and 20% (32 cases); index 7% high and 11% (18 cases); dielectric constant κ 4% high and 24% (8 cases, and 2 with no value); Tauc gap 22% low and 29% (27 cases). Over amorphous materials of all sorts, they were 1% high and 2% for 50 bond lengths, and 1% high and 13% for 53 coordination numbers. Between like materials the Tauc gap did no better than predicting no change. There were too few cases to judge dielectric constant κ. No formation energy or thermal conductivity was compared.", "properties": {"density": {"bar": "met", "least_change_taken_as_resolved": "10%"}, "Young's modulus": {"bar": "missed, with an error in a change of 20%, against a bar of 13% and 44% for predicting no change", "least_change_taken_as_resolved": "22%"}, "refractive index": {"bar": "missed, with an error in a change of 11%, against a bar of 3.5% and 22% for predicting no change", "least_change_taken_as_resolved": "13%"}, "mean bond length": {"bar": "missed, with an error in a change of 2.7% among films, against a bar of 2% and 22% for predicting no change", "least_change_taken_as_resolved": "4%"}, "mean coordination number": {"bar": "missed, with an error in a change of 13% (15% among films), against a bar of 10% and 69% for predicting no change", "least_change_taken_as_resolved": "17%"}}, "failed": {"Tauc gap, between like materials": "an error in a change of 29%, against a bar of 9% and 24% for predicting no change"}}, "atoms_in_the_cell": {"Sb": 42, "Se": 35, "Te": 23}, "density_g_per_cm3": 5.536, "youngs_modulus_gpa": 19.142, "mean_coordination": 2.56, "mean_bond_length_angstrom": 2.759, "formation_energy_ev_per_atom": -0.106, "refractive_index": 4.038, "tauc_gap_ev": 0.991, "bulk_modulus_gpa": 16.69, "shear_modulus_gpa": 7.313, "hse06_gap_between_levels_at_gamma_ev": 0.889, "failures": ["It gave no response to a field. The electrons didn't reach self-consistency."], "structure_from_the_learned_potential": {"cubic_cell_side_angstrom": 14.614, "positions_angstrom": {"Sb": [[8.619, 8.445, 6.011], [1.903, 13.805, 10.47], [12.688, 14.2, 1.6], [5.813, 14.122, 5.95], [10.925, 4.821, 4.759], [12.722, 5.172, 8.984], [8.478, 3.478, 5.602], [3.223, 7.962, 0.114], [8.411, 14.005, 7.193], [5.653, 13.633, 10.045], [5.528, 9.121, 11.449], [9.33, 2.023, 13.704], [1.706, 1.577, 0.721], [14.189, 10.283, 5.667], [14.553, 8.589, 12.98], [9.174, 10.239, 9.52], [0.91, 6.258, 4.628], [10.17, 6.408, 9.41], [11.953, 10.266, 1.988], [5.423, 6.102, 9.275], [3.082, 4.708, 12.119], [13.516, 0.287, 5.352], [8.443, 12.747, 13.998], [12.03, 8.428, 4.205], [2.961, 8.989, 3.195], [4.973, 5.644, 4.852], [1.5, 12.354, 2.744], [2.239, 2.455, 4.101], [6.839, 4.946, 12.847], [3.903, 9.043, 6.947], [0.097, 2.387, 11.033], [10.221, 1.893, 9.769], [5.43, 0.705, 12.915], [6.764, 7.931, 1.358], [1.711, 2.241, 7.63], [14.112, 9.475, 9.323], [9.694, 12.471, 3.89], [12.137, 13.208, 11.158], [6.599, 0.405, 1.983], [9.669, 9.183, 13.766], [10.218, 3.2, 2.46], [2.066, 12.43, 7.913]], "Se": [[10.884, 3.518, 7.846], [8.543, 0.025, 12.164], [5.29, 8.541, 4.353], [3.511, 0.783, 2.393], [4.727, 5.653, 14.329], [3.878, 0.747, 9.227], [5.608, 9.448, 14.167], [6.454, 2.4, 14.595], [9.193, 3.593, 11.486], [14.422, 8.081, 7.043], [2.913, 1.59, 13.07], [7.878, 1.486, 8.617], [1.583, 0.206, 5.611], [10.279, 10.772, 5.771], [2.354, 9.635, 12.947], [9.142, 14.466, 1.28], [14.063, 12.13, 7.55], [3.708, 11.14, 1.925], [8.547, 6.788, 14.473], [13.478, 1.636, 3.073], [14.529, 7.293, 10.687], [1.544, 4.145, 9.807], [7.229, 7.078, 11.201], [14.2, 1.043, 8.854], [11.811, 8.305, 0.279], [13.248, 12.727, 3.952], [12.586, 3.867, 11.188], [3.943, 12.462, 11.601], [3.479, 7.004, 10.836], [7.546, 11.055, 11.379], [2.124, 10.763, 5.152], [6.012, 8.621, 8.522], [5.53, 13.435, 0.167], [10.809, 7.813, 7.291], [10.763, 12.264, 9.186]], "Te": [[14.533, 3.864, 5.942], [0.933, 6.228, 14.194], [8.541, 10.147, 1.817], [11.03, 8.689, 11.02], [10.044, 0.455, 5.12], [7.469, 3.79, 2.925], [3.245, 6.236, 7.05], [0.178, 10.088, 1.633], [11.26, 12.001, 13.566], [7.393, 5.772, 6.801], [2.349, 9.969, 9.314], [12.257, 1.172, 13.616], [14.457, 11.67, 11.577], [5.381, 3.412, 10.917], [2.785, 5.242, 2.739], [10.857, 4.908, 0.279], [0.571, 13.623, 0.209], [9.557, 7.085, 3.597], [13.276, 3.533, 0.076], [6.783, 12.419, 3.881], [13.414, 6.366, 2.763], [5.568, 11.908, 7.716], [4.436, 2.85, 5.823]]}}, "structure_relaxed_by_dft": {"cubic_cell_side_angstrom": 14.802, "positions_angstrom": {"Sb": [[8.427, 8.313, 6.165], [1.875, 13.982, 10.657], [13.087, 14.388, 1.495], [5.94, 14.333, 6.013], [10.935, 4.85, 4.951], [12.92, 5.212, 8.952], [8.42, 3.498, 5.68], [3.364, 8.108, 14.74], [8.523, 14.225, 7.341], [5.668, 13.812, 10.145], [5.656, 9.425, 11.609], [9.692, 1.871, 13.72], [1.968, 1.659, 0.743], [13.975, 10.605, 5.948], [14.747, 8.742, 13.24], [9.317, 10.257, 9.646], [0.701, 6.279, 4.781], [10.321, 6.382, 9.554], [12.066, 10.311, 2.045], [5.341, 6.402, 9.461], [3.245, 4.91, 12.387], [13.749, 0.424, 5.3], [8.642, 12.868, 14.119], [12.079, 8.507, 4.311], [2.932, 8.917, 2.819], [4.826, 5.83, 4.915], [1.428, 12.381, 3.097], [2.246, 2.45, 4.178], [7.003, 4.946, 12.856], [3.889, 9.287, 6.858], [0.309, 2.708, 11.244], [10.428, 1.844, 9.827], [5.661, 0.749, 13.065], [6.892, 8.136, 1.222], [1.724, 2.288, 7.809], [14.312, 9.617, 9.521], [9.848, 12.583, 4.021], [12.262, 13.224, 11.405], [6.905, 0.43, 1.917], [9.786, 9.206, 13.881], [10.394, 3.113, 2.642], [1.961, 12.671, 8.033]], "Se": [[11.159, 3.485, 7.888], [8.864, 14.684, 12.182], [5.247, 8.463, 4.184], [3.833, 1.133, 2.45], [4.943, 5.428, 14.38], [3.845, 0.731, 9.392], [5.7, 9.766, 14.275], [6.921, 2.394, 14.66], [9.481, 3.523, 11.59], [14.202, 8.28, 7.22], [3.203, 1.705, 13.287], [8.076, 1.6, 8.693], [1.577, 0.134, 5.501], [10.296, 10.824, 5.845], [2.264, 9.997, 13.336], [9.405, 14.552, 1.226], [14.136, 12.448, 7.877], [3.672, 11.343, 2.193], [8.613, 6.837, 14.613], [13.682, 1.701, 2.975], [14.757, 7.469, 10.908], [1.651, 4.263, 9.623], [7.25, 7.258, 11.275], [14.572, 0.891, 9.446], [11.871, 8.32, 0.383], [13.292, 13.006, 3.941], [12.9, 4.056, 11.24], [4.087, 12.534, 11.686], [3.496, 7.255, 11.146], [7.777, 11.171, 11.527], [1.675, 10.745, 5.328], [5.997, 8.868, 8.521], [5.689, 13.7, 0.139], [10.684, 7.848, 7.425], [10.953, 12.252, 9.344]], "Te": [[14.63, 3.752, 5.978], [0.975, 6.362, 14.48], [8.655, 10.314, 1.708], [11.212, 8.67, 11.131], [10.149, 0.401, 5.233], [7.65, 3.845, 2.929], [3.109, 6.538, 7.102], [0.07, 10.297, 1.594], [11.405, 11.967, 13.786], [7.329, 5.736, 7.009], [2.376, 10.127, 9.29], [12.709, 1.146, 13.559], [14.648, 11.803, 11.873], [5.43, 3.56, 10.923], [2.67, 5.388, 2.915], [11.061, 4.738, 0.372], [0.9, 13.841, 0.362], [9.592, 7.122, 3.734], [13.533, 3.616, 14.744], [6.912, 12.668, 3.927], [13.412, 6.37, 2.882], [5.653, 12.119, 7.771], [4.195, 2.987, 6.154]]}}, "run_times": ["melt and quench on a learned NEP in LAMMPS, and an anneal on PET-MAD-S 1.6, 6 runs (100 atoms): 637 to 889 s each on 4 vCPUs (Intel Xeon).", "r²SCAN+rVV10 relaxation in VASP, 6 runs (100 atoms): 502 to 2,021 s each on 16 vCPUs (AMD EPYC, Intel Xeon).", "r²SCAN response to a field in VASP, with no result, 2 runs: 144 to 7,591 s each on 16 vCPUs (AMD EPYC, Intel Xeon).", "r²SCAN+rVV10 elastic constants in VASP, 6 runs (100 atoms): 775 to 3,071 s each on 16 vCPUs (AMD EPYC, Intel Xeon).", "HSE06 levels in VASP, 4 runs (100 atoms): 216 to 308 s each on 16 vCPUs (AMD EPYC, Intel Xeon).", "r²SCAN optical spectrum in VASP, 4 runs (100 atoms): 512 to 802 s each on 16 vCPUs (AMD EPYC, Intel Xeon).", "r²SCAN response to a field in VASP, 2 runs (100 atoms): 2,462 to 5,602 s each on 16 vCPUs (Intel Xeon).", "r²SCAN+rVV10 force constants in VASP, 2 runs (100 atoms): 601 to 755 s each on 16 vCPUs (AMD EPYC, Intel Xeon)."]}